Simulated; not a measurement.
{"formula": "Zn2Al", "space_group": "P-3m1", "property": "orbital make-up of the electronic states", "method": {"name": "r²SCAN, with Löwdin's projections of the states", "program": "our DFT code", "known_error": "In our tests on 61 crystals, our DFT code and VASP agreed within 0.05 eV on a centre and 1 point on a share nine times in ten, but another choice of orbitals often changes a share by 10 to 60% of itself, and typically moves a centre by 0.1 eV, or by 0.3 for an early metal's d and 0.7 for a metal's p."}, "notes": ["Our DFT code projects the states on free atoms' orbitals, made orthogonal by Löwdin's method, and our own script averages over energy, so counts and shares are approximate.", "A shell's centre is the mean energy of the middle 80% of its filled states, over all its element's atoms, and its marks are the means around their 10% and 90% points. Its count includes its share of the bonds, so a formally empty shell has one too.", "In our tests against measurement (in arXiv:1505.05245 and arXiv:2007.11150), r²SCAN put the d states of Zn and Cd 1.6 to 3.2 eV too high.", "Energies are from the Fermi level, and states are counted down to −17 eV. A shell may have gaps between its marks, so its centre is a mean and needn't be a level. Weight in a distant band can pull a mark far out, and the centre too.", "Densities of states are of both spins, and are converged to about 5%, except beside narrow peaks and in dips. Those at the Fermi level are averaged over about 0.1 eV, so beside a steep edge they take in its tail."], "caution": "Some of these results are doubtful; see the notes after them.", "structure": {"cell": {"a": 2.798, "c": 6.6}, "sites": [["Zn", "2d", "1/3", "2/3", 0.3373], ["Al", "1a", 0, 0, 0]], "relaxed_in": "r²SCAN", "starting_structure": "a calculated one from the Alexandria database"}, "values": {"filled_shells": {"Zn 3d": {"electrons_per_atom": 10.0, "centre_eV": -7.95, "lower_mark_eV": -8.5, "upper_mark_eV": -7.4}, "Al 3p": {"electrons_per_atom": 2.7, "centre_eV": -4.65, "lower_mark_eV": -9.1, "upper_mark_eV": -1.1}}, "states_at_the_fermi_level_per_eV_per_atom": 0.24, "mean_states_per_eV_per_atom_in_ranges_from_the_fermi_level": {"−1.5 to 0 eV": 0.29, "−0.3 to 0 eV": 0.23, "0 to 0.3 eV": 0.25, "0 to 1.5 eV": 0.3}, "shares_at_the_fermi_level_percent": {"Al 3p": 29, "Zn 3d": 2, "the rest": 69}, "states_at_the_fermi_level_per_eV_per_atom_of_its_element": {"Zn 3d": 0.008, "Al 3p": 0.21}}, "ground_state": {"method": "r²SCAN", "program": "our DFT code", "energy_above_hull_meV_per_atom": 23, "magnetic_order": "none"}, "notes_on_the_results": {"notes": ["Within 1.5 eV of the Fermi level the density of states, per eV and atom and averaged over about 0.1 eV, is highest (0.35) at +1.40 eV. Within 1.5 eV of the Fermi level it is lowest (0.23) at −0.05 eV.", "The rest of the states lies in shells that aren't named, such as most elements' outer s, or in no orbital, as between the atoms. At the Fermi level it is so large that the named shells are a poor description. Most metals' empty p shells aren't projected on, so their neighbours' counts and shares take in part of that weight."]}, "run_times": {"this_property": ["Our DFT code, r²SCAN single point with density of states (3 atoms, 1,350 k-points, 7,290-point k-mesh for the density of states): 11 s on 4 vCPUs (AMD EPYC)."]}}